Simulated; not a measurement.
{"formula": "TaN", "space_group": "P-6m2", "property": "surface energy and work function", "of": {"face": "(1 0 -1 0)", "terminations": ["Ta, with N at 0.85 Å beneath it as cut", "N, with Ta at 0.85 Å beneath it as cut"]}, "method": {"name": "r²SCAN on a slab", "program": "dft", "known_error": "In our r²SCAN tests, work functions were 0.2 eV too low on average and up to 0.7 (37 faces of 16 crystals), and five elements' mean surface energies within 21% of measurement; compounds' are untested."}, "notes": ["The surface stress is rough: in our test on one face of a metal, it went from 0.8 to 1.9 N/m with the mesh and the thickness.", "The cut breaks 23.6 Ta–N (2.23 Å) and 23.6 Ta–Ta (2.94 Å) bonds per nm², for the two new faces together.", "The slab's two sides differ, so its energy and stress are their means, and any pair of numbers is in the order of the terminations.", "The slab is bare and stoichiometric. A learned potential (PET-OMat) chose its cut and starting positions, from which r²SCAN relaxed it, with its middle held. A reconstruction may have been missed, and no other thickness was tried.", "The values leave out spin–orbit coupling.", "The remaining notes are on the crystal's structure and ground state.", "A real form can lie above another if it is made at high pressure or temperature. DFT can also misrank two forms, as r²SCAN puts rutile above anatase, and hcp Co above bcc."], "structure": {"cell": {"a": 2.936, "c": 2.885}, "sites": [["Ta", "1a", 0, 0, 0], ["N", "1d", "1/3", "2/3", 0.5]], "relaxed_in": "r²SCAN", "starting_structure": "a measured one from the Crystallography Open Database", "slab": {"atoms": 12, "thickness_A": 15.3, "surface_cell": {"a": 2.88, "b": 2.94, "gamma": 90.0}}}, "values": {"mean_surface_energy_J_per_m2": 3.08, "work_function_eV": [5.55, 5.4], "mean_tensile_surface_stress_averaged_over_directions_N_per_m": 6.5, "outer_atoms_move_out_from_slab_middle_A": [{"Ta": 0.0}, {"N": -0.19}]}, "measured": ["Measured on TaN (phase not stated): work function 4.3 eV (film, approximate, gate metal)."], "ground_state": {"method": "r²SCAN", "program": "dft", "energy_above_hull_meV_per_atom": 22, "magnetic_order": "none"}, "notes_on_the_results": {"notes": ["The remaining notes are on the crystal's structure and ground state.", "The crystal lies 22 meV per atom above another structure of this formula, a measured one (COD 2106407) in space group P-62m."]}, "run_times": {"this_property": ["The learned potential PET-OMat, screening and relaxations of candidate slabs, 3 runs (at most 112 atoms): from 17 s (1 face) to 81 s (12 faces) on 16 vCPUs, summing to 2.0 min.", "r²SCAN relaxation in a fixed cell, 3 runs (cell with vacuum): from 78 s (12 atoms, 169 k-points, 6 steps) to 2.3 min (20 atoms, 104 k-points, 6 steps) on 16 vCPUs, summing to 5.2 min.", "r²SCAN single point, 4 runs: from 14 s (2 atoms, 9,386 k-points) to 36 s (12 atoms, 361 k-points, cell with vacuum) on 4 vCPUs (AMD EPYC), summing to 1.7 min.", "r²SCAN single point, 2 runs (cell with vacuum): 26 s (16 atoms, 361 k-points) and 29 s (20 atoms, 209 k-points) on 16 vCPUs (AMD EPYC).", "Together these used 2.3 vCPU-hours.", "These runs were for 3 cuts of its faces together."]}}